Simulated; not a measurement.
{"formula": "Ba3LaMg4", "space_group": "P4/mmm", "property": "relaxed structure and formation energy", "method": {"name": "r²SCAN", "program": "dft", "known_error": "On alloys and other crystals with few anions or none in our tests, it missed measured formation enthalpies by 0.05 eV per atom and volumes by 1.5% on average. Its competing phases and elements may have used any of our builds. Put on one zero, their energies agreed within 0.13 meV per atom in nine of ten, but about one magnetic run in fifty ended in another state."}, "notes": ["A learned potential took the relaxation's first steps, and DFT finished it. No distortion of lower symmetry was looked for, except any that an order of spins or orbitals brings, so the crystal may be unstable against one.", "The hull is built from a list of measured and predicted phases of these elements, in the same method. Most of those were relaxed by a learned potential and then loosely by DFT, which in a few left the potential's cell as it was.", "The states at the Fermi level are averaged over about 0.1 eV.", "A label such as Ba1 counts that element's sites, in the structure's order.", "The formation energy is relative to bcc Ba, double hcp La and hcp Mg.", "Our list of phases has no other structure of this formula, so none was compared."], "caution": "Some of these results are doubtful; see the notes after them.", "values": {"formation_energy_eV_per_atom": -0.06, "energy_above_hull_meV_per_atom": 35, "cohesive_energy_eV_per_atom": 2.17, "band_gap_eV": 0.0, "states_at_fermi_level_per_eV_per_atom": 0.76, "unenhanced_sommerfeld_coefficient_mJ_per_K2_per_mol_of_atoms": 1.79, "density_g_per_cm3": 3.44, "volume_Å3_per_atom": 39.08, "magnetic_order": "ferromagnetic", "kind_of_order_is_decided_in_this_method": true, "net_moment_μB_per_formula_unit": 0.26, "dimensions_of_bonding": 3, "is_polar": false, "nearest_neighbours_Å": {"La–Mg": 3.48, "Ba–Mg": 3.75}, "neighbours": {"Ba1": "8 Mg at 3.75 Å and 4 Ba at 4.25 Å", "Ba2": "8 Mg (4 at 3.79 and 4 at 3.82 Å), 1 La at 4.12 Å and 4 Ba at 4.25 Å", "La": "8 Mg at 3.48 Å and 2 Ba at 4.12 Å", "Mg1": "8 Ba (4 at 3.75 and 4 at 3.79 Å)", "Mg2": "4 La at 3.48 Å, 1 Mg at 3.53 Å and 4 Ba at 3.82 Å"}, "lowest_mixture_of_other_formulas": [{"formula": "LaMg3", "space_group": "Fm-3m", "share_of_atoms": 0.5, "formation_energy_eV_per_atom": -0.152, "structure_is_from": "the Materials Project"}, {"formula": "Ba", "share_of_atoms": 0.312}, {"formula": "BaMg2", "space_group": "P6_3/mmc", "share_of_atoms": 0.188, "formation_energy_eV_per_atom": -0.097, "structure_is_from": "the Materials Project"}], "energy_above_that_mixture_meV_per_atom": 35}, "structure": {"cell": {"a": 4.247, "c": 17.338}, "sites": [["Ba", "1a", 0, 0, 0], ["Ba", "2g", 0, 0, 0.2624], ["La", "1b", 0, 0, 0.5], ["Mg", "2h", 0.5, 0.5, 0.1293], ["Mg", "2h", 0.5, 0.5, 0.3983]], "relaxed_in": "r²SCAN", "before_relaxation": {"source": "a calculated one from the Alexandria database", "space_group": "P4/mmm", "cell": {"a": 4.218, "c": 17.342}, "sites": [["Ba", "1a", 0, 0, 0], ["Ba", "2g", 0, 0, 0.2628], ["La", "1b", 0, 0, 0.5], ["Mg", "2h", 0.5, 0.5, 0.1304], ["Mg", "2h", 0.5, 0.5, 0.3977]]}}, "notes_on_the_results": {"notes": ["The relaxed crystal is itself among the listed phases, one from Alexandria.", "DFT often gives a metal weak moments that the real one lacks, so this one's may not be real."]}, "run_times": {"relaxation_and_ground_state": ["The learned potential PET-MAD, first guess at the structure, which DFT may not use (8 atoms): 15 s on 4 vCPUs (AMD EPYC).", "r²SCAN single point, 10 runs: from 6 s (8 atoms, 98 k-points, light settings) to 78 s (8 atoms, 100 k-points, spin-polarised, light settings) on 4 vCPUs, summing to 6.4 min.", "r²SCAN relaxation, 3 runs (8 atoms): from 9 s (256 k-points, 5 steps) to 65 s (243 k-points, spin-polarised, 5 steps) on 16 vCPUs, summing to 1.9 min.", "r²SCAN single point with band energies (8 atoms, 256 k-points, bands at 100 k-points, spin-polarised): 4 s on one H100 GPU.", "Together these used 57 vCPU-minutes and 4 s of an H100."]}}